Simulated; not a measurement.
{"formula": "URh3B", "space_group": "Pm-3m", "property": "Bader charges", "method": {"name": "r²SCAN, with Bader's analysis of the density", "program": "our DFT code", "known_error": "In our tests on over 100 crystals, our DFT code's and VASP's mean charges of an element differed by 0.01 e in the median, and by about 0.3 e at most, in perchlorates, where our DFT code's match a calculation with all the electrons."}, "notes": ["A Bader charge is not an oxidation state: in a salt it's usually smaller, and in an alloy it also counts how the atoms share the space.", "Our own script averages the atoms' charges, and gives any maximum of the density on a bond between two like atoms of a non-metal or metalloid to those atoms.", "Electrons between the atoms, as in an electride, count as an atom's unless the density has a maximum there.", "The values leave out spin–orbit coupling.", "The remaining notes are on the crystal's structure and ground state.", "A partly filled 5f shell has several states in r²SCAN, and a calculation can end in one that is up to 0.1 eV per atom above the lowest, with another gap and another ranking of the magnetic orders. In our tests, r²SCAN's volumes for metals with moments on uranium ran from 4% too small to 7% too large.", "DFT can miss strong correlation in the 5f bands of uranium, so the real states at the Fermi level may be quite different.", "r²SCAN can give a metal moments that are too large, or that the real one lacks, and can choose the wrong order."], "caution": "The crystal's structure or ground state is in some doubt; see the notes after the results.", "values": {"mean_charges_e": {"U": 1.63, "Rh": -0.53, "B": -0.04}, "mean_basin_volumes_Å3": {"U": 18.4, "Rh": 16.5, "B": 6.6}}, "structure": {"cell": {"a": 4.206}, "sites": [["U", "1a", 0, 0, 0], ["Rh", "3c", 0, 0.5, 0.5], ["B", "1b", 0.5, 0.5, 0.5]], "relaxed_in": "r²SCAN", "starting_structure": "a calculated one from the Materials Project"}, "ground_state": {"method": "r²SCAN", "program": "our DFT code", "energy_above_hull_meV_per_atom": 12, "magnetic_order": "ferromagnetic"}, "notes_on_the_results": {"notes": ["The remaining notes are on the crystal's structure and ground state.", "The ground state's moments on uranium are the spins alone, without the orbital moments that spin–orbit coupling brings. The real moments on uranium, and their order, may be quite different, and in many such metals they vanish."]}, "run_times": {"this_property": ["Our DFT code, r²SCAN single point with Bader charges (5 atoms, 1,372 k-points, spin-polarised): 23 s on 4 vCPUs (AMD EPYC)."]}}